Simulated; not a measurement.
{"formula": "ZrAuInGa", "space_group": "Pmmm", "property": "optical response and colour of a metal", "method": {"name": "r²SCAN", "program": "dft", "known_error": "In our tests on 21 metals, its reflectance near 633 nm missed the measured one by 4 percentage points in the median, but by 19 to 28 in copper, TiN and AuAl₂, and in an earlier test by 38 in VN."}, "notes": ["The spectrum is that of independent particles, without local fields or spin–orbit coupling. The free electrons' damping isn't calculated, but taken as 0.1 eV. The transitions between bands are smeared by 0.1 eV, and their lifetimes, which would smooth peaks and dips, are left out.", "A reflectance is a flat surface's at normal incidence, and the colour is that of its mirror reflection in daylight. They and ε are means over polarisations. The film is free-standing and has that mean ε, and the sunlight is AM1.5G. The sphere is far smaller than the wavelength, and a value for a range is a mean over photon energy.", "r²SCAN puts the filled d bands of Au too high, so any transitions from them begin too low, in a true metal by some tenths of an eV.", "The lowest plasmon is taken as the first energy at which ε₁ rises through zero with an ε₂ under 2, or under 5 if that zero is sharp. The strongest peak of energy loss can lie far higher. Over 8 eV ε₁ often grazes zero, so the plasmon can be many eV wide, and another zero could have counted. Its energy hasn't been tested against measurement."], "values": {"unscreened_plasma_energy_of_free_electrons_eV": 4.83, "least_unscreened_plasma_energy_over_polarisations_eV": 3.97, "polarisation_of_plasmon_and_onset": "along b", "lowest_plasmon_eV": 13.32, "interband_onset_eV": null, "reflectance_percent": {"450 nm": 55, "550 nm": 56, "633 nm": 54, "650 nm": 54}, "permittivity_at_633_nm": {"ε1": 4.2, "ε2": 24}, "interband_ε2": {"0.5 eV": 29, "0.75 eV": 28, "1 eV": 26, "1.25 eV": 23, "1.5 eV": 21, "2 eV": 24, "3 eV": 14, "5 eV": 12}, "colour_CIELAB": {"L*": 79, "a*": -2, "b*": 0, "C*": 2}, "sunlight_absorbed_by_an_opaque_piece_percent": 43, "daylight_through_a_10_nm_film_percent": 18, "width_of_hyperbolic_range_eV": 0.0, "absorption_of_a_small_sphere_in_water_um2_per_um3": {"400 to 700 nm": 13, "700 to 1350 nm": 5.5}, "mean_interband_ε2_from_800_to_2500_nm": 25}, "structure": {"cell": {"a": 4.121, "b": 4.135, "c": 4.478}, "sites": [["Zr", "1a", 0, 0, 0], ["Au", "1d", 0.5, 0, 0.5], ["In", "1g", 0, 0.5, 0.5], ["Ga", "1f", 0.5, 0.5, 0]], "relaxed_in": "r²SCAN", "starting_structure": "a calculated one from the Alexandria database"}, "ground_state": {"method": "r²SCAN", "program": "dft", "energy_above_hull_meV_per_atom": 72, "magnetic_order": "none"}, "notes_on_the_results": {"notes": ["The free electrons' plasma energy is 4.83 eV (5.2 along a, 5.2 along b and 4.0 along c). The plasmon is given for light polarised along b, where the crystal conducts best. That polarisation's ε₁ first rises through zero at 1.20 eV, but with an ε₂ of 19 that is too damped to count as a plasmon. The lowest zero that is sharp, or has little loss, is the plasmon at 13.32 eV.", "Up to 8 eV, the mean ε₂ of the transitions between bands has a local peak of 25 at 1.8 eV. For light polarised along b, the ε₂ of the transitions between bands is already over 1 at 0.3 eV, the lowest energy that is looked at, so no onset is given. A clear window, in which it stays under 1 just above the plasmon, is looked for only where the plasmon lies under 5 eV.", "At 633 nm, depending on the polarisation, it reflects 55% along a, 48% along b and 58% along c, a contrast of 10 points.", "The absorption of a small sphere of it in water has no strong, clear peak between 0.5 and 5 eV, but rises to 45 μm² per μm³ by 5 eV. The sphere's plasmon needs ε₁ near −3.5 and a small ε₂.", "From 2.23 eV to 4.47 eV, ε₁ is negative for one polarisation and positive for another, and that is the widest of several such stretches. But to count as hyperbolic it has to be larger in size than ε₂ in both, and no such range is 0.05 eV wide. Within that stretch it comes nearest at 3.64 eV, where ε is 0.54 + 15i along a, 3.8 + 14i along b and −4.2 + 10i along c."]}, "run_times": {"this_property": ["r²SCAN single point with independent-particle optics (4 atoms, 784 k-points, 392-point k-mesh for the optics, 58 bands, k·p interpolation between the k-points): 34 s on 4 vCPUs (AMD EPYC)."]}}